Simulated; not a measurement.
{"material": "amorphous Ge₀.₆Al₀.₄O₁.₃₁N₀.₃₃ on Si", "family": "amorphous insulators on silicon, germanium and other cubic channels", "design": {"channel": "Si", "host": "Ge", "guest": "Al", "share": 0.4, "nitrogen": 0.2}, "what": "one periodic stack of amorphous Ge₀.₆Al₀.₄O₁.₃₁N₀.₃₃ and Si(001), with two interfaces", "formula": "Al20Ge30N20O76Si88", "method": "A stack is periodic, with two abrupt interfaces on Si(001), and has no native oxide, interlayer, hydrogen or fixed charge. The insulator has just enough extra anions to take the electrons of the faces' cut bonds. The insulator was melted and quenched between the faces by the learned potential PET-MAD, with every mass set to 25 u, under restraints that keep the channel whole, its back bonds free of anions, the anions apart and the film unpolarised. Then r²SCAN relaxed it for up to about eight steps at one k-point, with the channel's inner planes held, and lined up the two sides by the potentials at their atoms. The insulator's edges are medians over 6 cells of the glass alone, which PET-MAD quenched and r²SCAN relaxed. They are from PBE0 with 1/ε∞ of exact exchange, in one snapshot of PET-MAD's zero-point and 300 K vibrations. The channel's edges are HSE06's at r²SCAN's lattice, with the valence edge raised as spin–orbit coupling raises r²SCAN's. The code is our DFT code, but for the channel's lattice and spin–orbit shift and the glass's ε∞, which are VASP's.", "check_against_measurements": {"summary": "This method failed its check, against internal photoemission from one group on 12 channels and photoemission from seven groups on silicon. Between channels, a change in the insulator's conduction edge over the channel's valence edge was 0.68 eV off (root mean square), where 0.5 was allowed and predicting no change gives 0.70. A change of insulator was 0.69 eV off for electrons, against 0.64, and 0.87 for holes, against 0.92. Without silica, both were about twice as far off as predicting no change. Against internal photoemission, the conduction edges of insulators other than silica lay 0.5 eV too low on silicon, on average, and 0.5 eV too high on germanium. Barriers for holes were 0.7 eV too high on average, and Al₂O₃'s and HfO₂'s on silicon 0.9 to 2.3 eV too high. Nine of the alloy channels weren't compared, SiGe among them. The channel's gap, which the barrier for electrons subtracts, is unchecked, as are the density, the permittivity and the bonds.", "properties": {}}, "caveats": ["The potential feels no long-range field, and it sets where the ions near the interface end up, and so the interface's dipole. Melting eight pairs again in r²SCAN moved their mean barriers by up to 0.7 eV, and the standard errors leave that out.", "A stack has a gap if r²SCAN gives it over 0.3 eV at its one k-point. The others are averaged in, and the mean is unsound if they are the majority.", "By our own rule, a cell is partly crystallised if its cations' strongest Bragg peak is over half a perfect crystal's. Glassy ones have 0.15 to 0.4 of it, and some lie between.", "The hybrid's gaps of these glasses can miss those of real films by about 2 eV either way. Silica's is 9.9 eV against a measured 8.9 (Afanas'ev and Stesmans, 2000)."], "this_stack": {"electron_barrier_ev": null, "hole_barrier_ev": null, "r2scan_gap_at_one_k_point_ev": 0.293}, "mean_of_all_stacks": {"electron_barrier_ev": null, "hole_barrier_ev": null, "percent_with_a_gap": 20.0}, "partly_crystallised": false, "strongest_bragg_peak_of_the_cations": 0.179, "mean_atom_of_the_channel_faces": {"bonds_to_insulator_anions": 2.125, "bonds_to_insulator_cations": 0.0, "bonds_along_the_face": 0.0, "share_with_under_four_bonds": 0.0}, "largest_force_left_ev_angstrom": 0.049, "quench_ps": 14.1, "structure_from_learned_potential": {"lattice_angstrom": [[10.88, 0.0, 0.0], [0.0, 10.88, 0.0], [0.0, 0.0, 32.053]], "sites_fractional": [["Si", 0.9725, 0.9785, 0.4271], ["Si", 0.2337, 0.2781, 0.4164], ["Si", 0.0118, 0.5334, 0.4202], ["Si", 0.2379, 0.7214, 0.4288], ["Si", 0.4994, 0.0297, 0.4241], ["Si", 0.6712, 0.2516, 0.4479], ["Si", 0.4659, 0.4474, 0.4312], ["Si", 0.7613, 0.774, 0.4225], ["Si", 0.1117, 0.3936, 0.3745], ["Si", 0.3667, 0.1387, 0.3801], ["Si", 0.1284, 0.8755, 0.3857], ["Si", 0.374, 0.6128, 0.3825], ["Si", 0.6288, 0.3705, 0.3831], ["Si", 0.8689, 0.1293, 0.3855], ["Si", 0.6133, 0.8819, 0.3832], ["Si", 0.8694, 0.6366, 0.3791], ["Si", 0.9932, 0.2466, 0.34], ["Si", 0.2482, 0.0002, 0.3407], ["Si", 0.0048, 0.7554, 0.3394], ["Si", 0.2515, 0.5045, 0.3364], ["Si", 0.5026, 0.2521, 0.3388], ["Si", 0.7481, 0.0036, 0.3411], ["Si", 0.4971, 0.7465, 0.3412], ["Si", 0.7497, 0.5, 0.3401], ["Si", 0.125, 0.125, 0.297], ["Si", 0.375, 0.375, 0.297], ["Si", 0.125, 0.625, 0.297], ["Si", 0.375, 0.875, 0.297], ["Si", 0.625, 0.125, 0.297], ["Si", 0.875, 0.375, 0.297], ["Si", 0.625, 0.625, 0.297], ["Si", 0.875, 0.875, 0.297], ["Si", 0.0, 0.0, 0.2546], ["Si", 0.25, 0.25, 0.2546], ["Si", 0.0, 0.5, 0.2546], ["Si", 0.25, 0.75, 0.2546], ["Si", 0.5, 0.0, 0.2546], ["Si", 0.75, 0.25, 0.2546], ["Si", 0.5, 0.5, 0.2546], ["Si", 0.75, 0.75, 0.2546], ["Si", 0.125, 0.375, 0.2121], ["Si", 0.375, 0.125, 0.2121], ["Si", 0.125, 0.875, 0.2121], ["Si", 0.375, 0.625, 0.2121], ["Si", 0.625, 0.375, 0.2121], ["Si", 0.875, 0.125, 0.2121], ["Si", 0.625, 0.875, 0.2121], ["Si", 0.875, 0.625, 0.2121], ["Si", 0.0, 0.25, 0.1697], ["Si", 0.25, 0.0, 0.1697], ["Si", 0.0, 0.75, 0.1697], ["Si", 0.25, 0.5, 0.1697], ["Si", 0.5, 0.25, 0.1697], ["Si", 0.75, 0.0, 0.1697], ["Si", 0.5, 0.75, 0.1697], ["Si", 0.75, 0.5, 0.1697], ["Si", 0.125, 0.125, 0.1273], ["Si", 0.375, 0.375, 0.1273], ["Si", 0.125, 0.625, 0.1273], ["Si", 0.375, 0.875, 0.1273], ["Si", 0.625, 0.125, 0.1273], ["Si", 0.875, 0.375, 0.1273], ["Si", 0.625, 0.625, 0.1273], ["Si", 0.875, 0.875, 0.1273], ["Si", 0.01, 0.9881, 0.0871], ["Si", 0.2521, 0.2532, 0.082], ["Si", 0.9992, 0.497, 0.0797], ["Si", 0.2579, 0.7447, 0.085], ["Si", 0.4994, 0.0009, 0.0865], ["Si", 0.761, 0.247, 0.084], ["Si", 0.5042, 0.4988, 0.0819], ["Si", 0.7533, 0.7498, 0.0823], ["Si", 0.124, 0.3636, 0.0339], ["Si", 0.3912, 0.1307, 0.0422], ["Si", 0.138, 0.8722, 0.0432], ["Si", 0.383, 0.6322, 0.0389], ["Si", 0.6428, 0.3769, 0.0409], ["Si", 0.8986, 0.1159, 0.0452], ["Si", 0.6191, 0.8779, 0.0437], ["Si", 0.881, 0.6345, 0.0352], ["Si", 0.0376, 0.1831, 0.9895], ["Si", 0.2639, 0.0019, 0.002], ["Si", 0.05, 0.7329, 0.9932], ["Si", 0.2438, 0.5147, 0.9967], ["Si", 0.5549, 0.2214, 0.9978], ["Si", 0.7507, 0.0097, 0.0072], ["Si", 0.4728, 0.8006, 0.9937], ["Si", 0.7565, 0.5028, 0.9915], ["O", 0.1802, 0.307, 0.5888], ["O", 0.9239, 0.5417, 0.8873], ["N", 0.1568, 0.0499, 0.6173], ["Ge", 0.5561, 0.0053, 0.7343], ["Ge", 0.8875, 0.8478, 0.5997], ["O", 0.504, 0.4591, 0.8983], ["O", 0.8791, 0.6618, 0.814], ["N", 0.7199, 0.2703, 0.4998], ["O", 0.4883, 0.1111, 0.5344], ["Ge", 0.5763, 0.1347, 0.6684], ["O", 0.2581, 0.1846, 0.5067], ["O", 0.0259, 0.0216, 0.4709], ["O", 0.8199, 0.4947, 0.6268], ["N", 0.3665, 0.9044, 0.9825], ["O", 0.1968, 0.8845, 0.7649], ["O", 0.6847, 0.3551, 0.5728], ["O", 0.4862, 0.1554, 0.623], ["Ge", 0.2234, 0.1041, 0.9136], ["Al", 0.0144, 0.0392, 0.8422], ["O", 0.8786, 0.4568, 0.5445], ["Ge", 0.7304, 0.2533, 0.847], ["Ge", 0.1398, 0.9556, 0.5699], ["O", 0.9764, 0.2729, 0.5125], ["O", 0.6867, 0.3987, 0.8238], ["O", 0.8931, 0.7529, 0.6467], ["O", 0.8951, 0.9911, 0.6224], ["Al", 0.5857, 0.6446, 0.4911], ["O", 0.8314, 0.9213, 0.9757], ["Ge", 0.0781, 0.1821, 0.5949], ["Al", 0.1928, 0.7996, 0.8124], ["Ge", 0.8568, 0.3825, 0.7223], ["Ge", 0.0116, 0.2468, 0.7947], ["O", 0.1802, 0.4512, 0.7291], ["Ge", 0.5488, 0.0637, 0.5822], ["N", 0.1658, 0.0967, 0.9696], ["Ge", 0.3857, 0.8432, 0.885], ["Ge", 0.6385, 0.0092, 0.8601], ["O", 0.293, 0.7497, 0.4744], ["O", 0.8218, 0.7649, 0.9015], ["O", 0.4548, 0.9017, 0.7556], ["O", 0.0654, 0.0905, 0.5468], ["O", 0.4347, 0.3712, 0.5336], ["O", 0.8676, 0.8733, 0.4353], ["Ge", 0.7391, 0.5159, 0.5739], ["Ge", 0.7734, 0.1706, 0.934], ["Ge", 0.3559, 0.0545, 0.511], ["O", 0.6576, 0.5472, 0.9584], ["Ge", 0.1649, 0.441, 0.6195], ["O", 0.3176, 0.9339, 0.682], ["O", 0.2315, 0.49, 0.8694], ["O", 0.3176, 0.4592, 0.9579], ["O", 0.5088, 0.9408, 0.8827], ["Al", 0.0904, 0.5495, 0.8912], ["O", 0.0602, 0.9354, 0.701], ["O", 0.3303, 0.3711, 0.4459], ["Al", 0.2987, 0.3497, 0.5062], ["Ge", 0.8873, 0.3584, 0.6466], ["O", 0.6155, 0.1143, 0.4399], ["O", 0.2681, 0.6882, 0.5642], ["O", 0.2916, 0.5031, 0.6429], ["Ge", 0.8719, 0.6511, 0.7604], ["Ge", 0.8416, 0.907, 0.9212], ["O", 0.4499, 0.5377, 0.8186], ["O", 0.7895, 0.7845, 0.7455], ["O", 0.0958, 0.106, 0.7912], ["O", 0.1706, 0.437, 0.5108], ["N", 0.7768, 0.301, 0.8992], ["O", 0.5452, 0.7531, 0.9533], ["N", 0.9768, 0.2892, 0.7422], ["Al", 0.3215, 0.8474, 0.7319], ["Al", 0.2992, 0.6528, 0.6656], ["O", 0.9353, 0.193, 0.9516], ["O", 0.1382, 0.6143, 0.979], ["O", 0.519, 0.1632, 0.7189], ["O", 0.0353, 0.8083, 0.9499], ["O", 0.7023, 0.7077, 0.4619], ["Al", 0.0835, 0.1567, 0.4931], ["O", 0.6483, 0.5225, 0.5219], ["O", 0.4089, 0.9937, 0.4632], ["O", 0.703, 0.0974, 0.5749], ["Al", 0.0143, 0.4358, 0.5092], ["N", 0.3032, 0.2475, 0.8975], ["O", 0.0678, 0.3883, 0.9101], ["N", 0.0356, 0.821, 0.5707], ["N", 0.7502, 0.0326, 0.9023], ["O", 0.7025, 0.0225, 0.755], ["O", 0.9521, 0.4814, 0.462], ["O", 0.8708, 0.4342, 0.9693], ["Al", 0.0281, 0.7756, 0.6827], ["O", 0.4407, 0.7264, 0.6552], ["O", 0.198, 0.6403, 0.8003], ["Ge", 0.1731, 0.3203, 0.8719], ["Al", 0.4016, 0.359, 0.926], ["Ge", 0.5722, 0.4878, 0.8479], ["Al", 0.8011, 0.1147, 0.6169], ["Ge", 0.1312, 0.6978, 0.5946], ["O", 0.1381, 0.7009, 0.8835], ["O", 0.9794, 0.9634, 0.8961], ["N", 0.2537, 0.9373, 0.9036], ["N", 0.5114, 0.7546, 0.526], ["O", 0.1203, 0.63, 0.4331], ["N", 0.9103, 0.2432, 0.5995], ["N", 0.1563, 0.729, 0.6485], ["O", 0.7616, 0.8397, 0.5648], ["Ge", 0.8328, 0.2903, 0.5425], ["Ge", 0.5891, 0.3641, 0.5216], ["O", 0.8943, 0.185, 0.8278], ["N", 0.6638, 0.6424, 0.5998], ["N", 0.5107, 0.9052, 0.5971], ["O", 0.4817, 0.5642, 0.4608], ["N", 0.584, 0.9643, 0.6785], ["Ge", 0.7282, 0.6434, 0.6575], ["Al", 0.1791, 0.0286, 0.6733], ["O", 0.1058, 0.1477, 0.875], ["N", 0.6818, 0.1335, 0.9815], ["O", 0.0231, 0.6815, 0.7319], ["O", 0.3389, 0.7877, 0.8343], ["O", 0.6582, 0.6112, 0.8717], ["O", 0.7077, 0.8857, 0.8295], ["Al", 0.0657, 0.9799, 0.7562], ["Al", 0.1226, 0.3158, 0.7099], ["Ge", 0.7799, 0.9066, 0.7817], ["O", 0.5457, 0.3388, 0.4613], ["O", 0.9324, 0.9552, 0.7879], ["Al", 0.5586, 0.6198, 0.9215], ["O", 0.4116, 0.6805, 0.8943], ["O", 0.4958, 0.2669, 0.9553], ["O", 0.0573, 0.3757, 0.6578], ["O", 0.2862, 0.6895, 0.7204], ["Al", 0.3262, 0.6114, 0.8449], ["O", 0.0767, 0.5437, 0.5892], ["Al", 0.8182, 0.6494, 0.8649], ["Ge", 0.6056, 0.7809, 0.573], ["Ge", 0.4622, 0.8832, 0.652], ["O", 0.0974, 0.8945, 0.8404], ["Al", 0.1737, 0.5973, 0.7481], ["O", 0.1745, 0.1692, 0.6983], ["Al", 0.9029, 0.4007, 0.9174], ["Ge", 0.3444, 0.7765, 0.5265], ["N", 0.2758, 0.9308, 0.5366], ["N", 0.8039, 0.5271, 0.7321], ["Ge", 0.1065, 0.8523, 0.8998], ["N", 0.613, 0.1498, 0.834], ["O", 0.7252, 0.1884, 0.658], ["O", 0.1263, 0.2245, 0.4447], ["O", 0.1052, 0.349, 0.822]]}, "structure_after_r2scan": {"lattice_angstrom": [[10.88, 0.0, 0.0], [0.0, 10.88, 0.0], [0.0, 0.0, 32.053]], "sites_fractional": [["Si", 0.9724, 0.9762, 0.4291], ["Si", 0.2308, 0.2813, 0.4179], ["Si", 0.0096, 0.5336, 0.4212], ["Si", 0.234, 0.7196, 0.4302], ["Si", 0.4976, 0.0318, 0.4256], ["Si", 0.6687, 0.2542, 0.4491], ["Si", 0.4633, 0.4501, 0.4331], ["Si", 0.7594, 0.7766, 0.4245], ["Si", 0.1109, 0.3958, 0.3755], ["Si", 0.3636, 0.1396, 0.3822], ["Si", 0.127, 0.8748, 0.3859], ["Si", 0.3719, 0.6149, 0.3832], ["Si", 0.6261, 0.3736, 0.3829], ["Si", 0.8719, 0.1266, 0.3854], ["Si", 0.6116, 0.8834, 0.3852], ["Si", 0.867, 0.6386, 0.3812], ["Si", 0.9946, 0.2478, 0.3401], ["Si", 0.2484, 0.0004, 0.3411], ["Si", 0.0031, 0.7536, 0.3399], ["Si", 0.251, 0.5046, 0.3367], ["Si", 0.5004, 0.2505, 0.3396], ["Si", 0.7463, 0.0026, 0.3417], ["Si", 0.4979, 0.7476, 0.3418], ["Si", 0.7512, 0.5017, 0.3405], ["Si", 0.125, 0.125, 0.297], ["Si", 0.375, 0.375, 0.297], ["Si", 0.125, 0.625, 0.297], ["Si", 0.375, 0.875, 0.297], ["Si", 0.625, 0.125, 0.297], ["Si", 0.875, 0.375, 0.297], ["Si", 0.625, 0.625, 0.297], ["Si", 0.875, 0.875, 0.297], ["Si", 0.0, 0.0, 0.2546], ["Si", 0.25, 0.25, 0.2546], ["Si", 0.0, 0.5, 0.2546], ["Si", 0.25, 0.75, 0.2546], ["Si", 0.5, 0.0, 0.2546], ["Si", 0.75, 0.25, 0.2546], ["Si", 0.5, 0.5, 0.2546], ["Si", 0.75, 0.75, 0.2546], ["Si", 0.125, 0.375, 0.2121], ["Si", 0.375, 0.125, 0.2121], ["Si", 0.125, 0.875, 0.2121], ["Si", 0.375, 0.625, 0.2121], ["Si", 0.625, 0.375, 0.2121], ["Si", 0.875, 0.125, 0.2121], ["Si", 0.625, 0.875, 0.2121], ["Si", 0.875, 0.625, 0.2121], ["Si", 0.0, 0.25, 0.1697], ["Si", 0.25, 0.0, 0.1697], ["Si", 0.0, 0.75, 0.1697], ["Si", 0.25, 0.5, 0.1697], ["Si", 0.5, 0.25, 0.1697], ["Si", 0.75, 0.0, 0.1697], ["Si", 0.5, 0.75, 0.1697], ["Si", 0.75, 0.5, 0.1697], ["Si", 0.125, 0.125, 0.1273], ["Si", 0.375, 0.375, 0.1273], ["Si", 0.125, 0.625, 0.1273], ["Si", 0.375, 0.875, 0.1273], ["Si", 0.625, 0.125, 0.1273], ["Si", 0.875, 0.375, 0.1273], ["Si", 0.625, 0.625, 0.1273], ["Si", 0.875, 0.875, 0.1273], ["Si", 0.0093, 0.9883, 0.0879], ["Si", 0.2497, 0.2519, 0.0824], ["Si", 0.9976, 0.4948, 0.08], ["Si", 0.2588, 0.7436, 0.0856], ["Si", 0.4988, 0.999, 0.0872], ["Si", 0.7594, 0.2463, 0.0849], ["Si", 0.5054, 0.4965, 0.0828], ["Si", 0.7534, 0.7466, 0.0831], ["Si", 0.1189, 0.3585, 0.0346], ["Si", 0.3889, 0.1281, 0.0439], ["Si", 0.1304, 0.865, 0.0454], ["Si", 0.3801, 0.6247, 0.0404], ["Si", 0.6373, 0.3705, 0.0417], ["Si", 0.8916, 0.112, 0.0471], ["Si", 0.6157, 0.8712, 0.0457], ["Si", 0.8747, 0.6281, 0.0356], ["Si", 0.0269, 0.1783, 0.9919], ["Si", 0.2537, 0.9974, 0.0055], ["Si", 0.0419, 0.7253, 0.9966], ["Si", 0.2395, 0.508, 0.9989], ["Si", 0.548, 0.215, 0.9998], ["Si", 0.7459, 0.0023, 0.0101], ["Si", 0.469, 0.7908, 0.9967], ["Si", 0.7483, 0.4953, 0.9932], ["O", 0.1779, 0.3024, 0.5922], ["O", 0.9081, 0.5263, 0.887], ["N", 0.1506, 0.0461, 0.6196], ["Ge", 0.5501, 0.0008, 0.7391], ["Ge", 0.8841, 0.848, 0.6014], ["O", 0.4924, 0.4455, 0.9], ["O", 0.8678, 0.6558, 0.8165], ["N", 0.7168, 0.2703, 0.5016], ["O", 0.4817, 0.1112, 0.5386], ["Ge", 0.5748, 0.1291, 0.6726], ["O", 0.2554, 0.1842, 0.509], ["O", 0.0298, 0.0203, 0.4724], ["O", 0.8185, 0.4962, 0.6273], ["N", 0.3621, 0.8989, 0.9912], ["O", 0.1888, 0.8755, 0.7673], ["O", 0.6827, 0.3568, 0.5743], ["O", 0.482, 0.1519, 0.6281], ["Ge", 0.2113, 0.0899, 0.916], ["Al", 0.0062, 0.0221, 0.8442], ["O", 0.8771, 0.4575, 0.5459], ["Ge", 0.7157, 0.2389, 0.8488], ["Ge", 0.1367, 0.9541, 0.5711], ["O", 0.9736, 0.2715, 0.515], ["O", 0.6723, 0.3842, 0.8258], ["O", 0.8886, 0.7509, 0.6483], ["O", 0.8898, 0.9901, 0.6252], ["Al", 0.5826, 0.6469, 0.4921], ["O", 0.8265, 0.9149, 0.9784], ["Ge", 0.0737, 0.1792, 0.597], ["Al", 0.1867, 0.7892, 0.8144], ["Ge", 0.8575, 0.38, 0.7222], ["Ge", 0.9951, 0.2345, 0.796], ["O", 0.1699, 0.4448, 0.7322], ["Ge", 0.5426, 0.0634, 0.5859], ["N", 0.1559, 0.0888, 0.9729], ["Ge", 0.3738, 0.8279, 0.8884], ["Ge", 0.6259, 0.9954, 0.8636], ["O", 0.2899, 0.7501, 0.4759], ["O", 0.8057, 0.7463, 0.907], ["O", 0.4452, 0.8986, 0.7595], ["O", 0.0626, 0.0896, 0.5487], ["O", 0.4313, 0.3702, 0.5361], ["O", 0.8668, 0.8738, 0.4391], ["Ge", 0.7366, 0.5168, 0.5736], ["Ge", 0.7636, 0.1576, 0.9364], ["Ge", 0.3532, 0.0544, 0.5127], ["O", 0.6438, 0.5373, 0.9613], ["Ge", 0.1633, 0.4386, 0.6212], ["O", 0.3115, 0.9295, 0.685], ["O", 0.218, 0.4752, 0.8698], ["O", 0.31, 0.4512, 0.9596], ["O", 0.4953, 0.9274, 0.8859], ["Al", 0.0741, 0.5335, 0.8895], ["O", 0.053, 0.9295, 0.7036], ["O", 0.3282, 0.3717, 0.4482], ["Al", 0.2964, 0.3498, 0.5074], ["Ge", 0.886, 0.3596, 0.6471], ["O", 0.6122, 0.117, 0.4424], ["O", 0.267, 0.6902, 0.567], ["O", 0.2884, 0.4993, 0.6461], ["Ge", 0.8627, 0.6426, 0.7626], ["Ge", 0.8291, 0.8914, 0.9241], ["O", 0.4376, 0.5265, 0.8205], ["O", 0.7772, 0.7745, 0.7485], ["O", 0.0795, 0.094, 0.7931], ["O", 0.1681, 0.4355, 0.5148], ["N", 0.7636, 0.2859, 0.901], ["O", 0.5334, 0.7448, 0.9546], ["N", 0.9684, 0.2779, 0.7427], ["Al", 0.315, 0.8424, 0.7344], ["Al", 0.2952, 0.6492, 0.6683], ["O", 0.9261, 0.1829, 0.9532], ["O", 0.1359, 0.6114, 0.9842], ["O", 0.5187, 0.1589, 0.7234], ["O", 0.024, 0.7979, 0.9527], ["O", 0.7014, 0.71, 0.4645], ["Al", 0.0818, 0.1571, 0.4945], ["O", 0.6442, 0.5238, 0.5236], ["O", 0.4115, 0.9925, 0.4661], ["O", 0.6964, 0.0976, 0.5788], ["Al", 0.0126, 0.4338, 0.5096], ["N", 0.2893, 0.2346, 0.9006], ["O", 0.0538, 0.3753, 0.9107], ["N", 0.0322, 0.8197, 0.5734], ["N", 0.7354, 0.0165, 0.9065], ["O", 0.6963, 0.0129, 0.7605], ["O", 0.9497, 0.4784, 0.4628], ["O", 0.8604, 0.426, 0.9699], ["Al", 0.0222, 0.7708, 0.6843], ["O", 0.4366, 0.7235, 0.6593], ["O", 0.186, 0.6307, 0.8025], ["Ge", 0.1607, 0.3056, 0.8735], ["Al", 0.3905, 0.3469, 0.9282], ["Ge", 0.5592, 0.475, 0.8498], ["Al", 0.7969, 0.1148, 0.6196], ["Ge", 0.1287, 0.6967, 0.5966], ["O", 0.1227, 0.6852, 0.8862], ["O", 0.9641, 0.9429, 0.8963], ["N", 0.2432, 0.9197, 0.9101], ["N", 0.5078, 0.7545, 0.5285], ["O", 0.1184, 0.6278, 0.4369], ["N", 0.9071, 0.2431, 0.6019], ["N", 0.152, 0.7252, 0.6511], ["O", 0.7569, 0.8409, 0.5674], ["Ge", 0.8294, 0.2915, 0.5436], ["Ge", 0.5848, 0.364, 0.5225], ["O", 0.8754, 0.176, 0.8281], ["N", 0.6622, 0.6419, 0.6014], ["N", 0.5088, 0.9038, 0.6011], ["O", 0.4767, 0.5643, 0.4643], ["N", 0.5787, 0.9594, 0.6835], ["Ge", 0.7273, 0.639, 0.6576], ["Al", 0.1734, 0.0239, 0.6755], ["O", 0.0934, 0.1311, 0.8772], ["N", 0.6745, 0.1254, 0.9849], ["O", 0.0138, 0.6756, 0.7337], ["O", 0.3299, 0.7735, 0.8373], ["O", 0.6446, 0.599, 0.8735], ["O", 0.6975, 0.8698, 0.8339], ["Al", 0.0544, 0.9659, 0.7589], ["Al", 0.1173, 0.3096, 0.7118], ["Ge", 0.7695, 0.8925, 0.7861], ["O", 0.5449, 0.3426, 0.4638], ["O", 0.9241, 0.9365, 0.7924], ["Al", 0.5466, 0.6078, 0.9237], ["O", 0.3977, 0.6651, 0.8977], ["O", 0.4861, 0.256, 0.9574], ["O", 0.0544, 0.3752, 0.6601], ["O", 0.2794, 0.6839, 0.7232], ["Al", 0.3145, 0.5976, 0.8475], ["O", 0.0746, 0.5423, 0.5919], ["Al", 0.8039, 0.6391, 0.8673], ["Ge", 0.6012, 0.7812, 0.5751], ["Ge", 0.4591, 0.8799, 0.6555], ["O", 0.0976, 0.885, 0.8434], ["Al", 0.1654, 0.5917, 0.75], ["O", 0.1705, 0.1648, 0.7001], ["Al", 0.8892, 0.3872, 0.9184], ["Ge", 0.341, 0.7765, 0.5278], ["N", 0.2742, 0.9305, 0.539], ["N", 0.794, 0.5182, 0.735], ["Ge", 0.0951, 0.837, 0.9027], ["N", 0.5973, 0.1347, 0.8373], ["O", 0.7233, 0.1835, 0.6623], ["O", 0.1244, 0.232, 0.4479], ["O", 0.0902, 0.3337, 0.8238]]}, "definitions": "The barrier for holes is the channel's valence edge less the insulator's, and that for electrons is the insulator's conduction edge less the channel's. By our own rule, the glass's valence edge passes over one filled level for every 20 anions, which in oxides usually puts it 0.2 to 0.7 eV under the highest, and with nitrogen can put it further. Its conduction edge passes over up to as many empty levels that are spread over fewer than ten atoms.", "notes_on_the_results": {"why_null": "Most of this design's stacks have no gap, so charge can cross their interfaces and pin the line-up. The mean barriers are left null, as are those of each stack with no gap."}, "run_times": ["r²SCAN and HSE06 on the channel's crystal in our DFT code (8 atoms): 26 s on 16 vCPUs (Intel Xeon).", "melt, quench and vibrations of the glass with PET-MAD, 6 runs (119 atoms): 2,184 to 2,567 s each on 4 vCPUs (AMD EPYC).", "r²SCAN relaxation of the glass in our DFT code, 6 runs (119 atoms): 237 to 521 s each on 16 vCPUs (Intel Xeon).", "levels of the glass in our DFT code, once with HSE06 and twice with dielectric-dependent PBE0, 6 runs (119 atoms): 256 to 928 s each on 16 vCPUs (AMD EPYC, Intel Xeon).", "melt and quench of the insulator on the channel with PET-MAD, 10 runs (234 atoms): 526 to 2,603 s each on 16 vCPUs (AMD EPYC, Intel Xeon).", "r²SCAN relaxation of the stack in our DFT code, 10 runs (234 atoms): 200 to 549 s each on 16 vCPUs (AMD EPYC, Intel Xeon)."]}